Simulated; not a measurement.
{"formula": "IrAl6Ge2", "space_group": "P-62m", "property": "electric field gradients and quadrupole couplings", "method": {"name": "r²SCAN", "program": "dft", "known_error": "These runs use's own PAW data, which differ from the ground state's."}, "notes": ["The gradients are for atoms at rest. Vzz is the tensor's principal value of largest size. A coupling is the size of eQVzz/h, for the isotope's tabulated quadrupole moment Q (Stone, IAEA, INDC(NDS)-0833, 2021). A site's number counts its element's sites in the structure's order.", "Spin–orbit coupling is left out, which can move the gradients at and beside Ir. In our tests it moved some heavy elements' by next to nothing, and Bi's in Bi₂Se₃ by over half."], "caution": "Some of these results are doubtful; see the notes after them.", "structure": {"cell": {"a": 6.721, "c": 3.801}, "sites": [["Ir", "1a", 0, 0, 0], ["Al", "3f", 0.3784, 0, 0], ["Al", "3g", 0.7482, 0, 0.5], ["Ge", "2d", "1/3", "2/3", 0.5]], "relaxed_in": "r²SCAN", "starting_structure": "a calculated one from the Alexandria database"}, "values": {"sites": {"Ir": {"Vzz_1e21_V_per_m2": 15.0, "asymmetry": 0.0, "Vzz_axis": "along c", "isotope": "191Ir", "quadrupole_coupling_size_MHz": 296, "highest_NQR_line_MHz": 148}, "Al1": {"Vzz_1e21_V_per_m2": -3.72, "asymmetry": 0.33, "isotope": "27Al", "quadrupole_coupling_size_MHz": 13.2, "highest_NQR_line_MHz": 3.88}, "Al2": {"Vzz_1e21_V_per_m2": 1.69, "asymmetry": 0.92, "isotope": "27Al", "quadrupole_coupling_size_MHz": 6.01, "highest_NQR_line_MHz": 1.61}, "Ge": {"Vzz_1e21_V_per_m2": 3.96, "asymmetry": 0.0, "isotope": "73Ge", "quadrupole_coupling_size_MHz": 18.8, "highest_NQR_line_MHz": 3.13}}}, "ground_state": {"method": "r²SCAN", "program": "dft", "energy_above_hull_meV_per_atom": 72, "magnetic_order": "none"}, "notes_on_the_results": {"notes": ["By Löwdin's projections in the DFT code, Ir's d orbitals hold 8.22 electrons, and dxy + dx²−y² − (dxz + dyz)/2 − dz² is −0.03, with z along the axis of Vzz. These counts move charge from anions to cations, so they compare only between sites with like neighbours, and to about 0.03 electron. A positive imbalance makes Vzz more positive, but uneven p orbitals, which aren't counted, often outweigh it.", "The gradient at Ir is less sure than the known error says.", "At Al1, Al2 and Ge, a coarser mesh of k-points may change the gradient by up to a quarter, or by 0.04 × 10²¹ V/m² where it is small.", "Where the asymmetry is near 1, Vzz's sign and axis say little."]}, "run_times": {"this_property": ["r²SCAN single point with electric field gradients (9 atoms, 3,168 k-points): 2.3 min on 4 vCPUs (Intel Xeon).", "r²SCAN single point with electric field gradients on a coarser k-mesh as a check (9 atoms, 1,700 k-points): 43 s on 4 vCPUs (Intel Xeon).", "r²SCAN single point (9 atoms, 832 k-points): 18 s on 4 vCPUs (AMD EPYC).", "Together these used 13 vCPU-minutes."]}}